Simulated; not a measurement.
{"formula": "Ba2LaMoO6", "space_group": "C2/m", "property": "surface energy and band edges", "of": {"face": "(0 0 1)", "termination": "half a plane of La, with O at 1.07 Å beneath it as cut"}, "method": {"name": "r²SCAN+U (U = 2.7 eV on Mo) on a slab", "program": "dft", "known_error": "Magnets with a gap are untested, and on ten faces of other crystals ionisation energies were on average 0.8 eV too low in r²SCAN and 0.4 eV off in HSE06, and up to 1.7 and 1.1 too low. No slab in those tests had a U."}, "notes": ["The slab was started in the crystal's magnetic order, and no other was tried at the face.", "The band edges are the crystal's own, and leave out the face's states in the gap.", "The moments are sizes, for each element's outermost atoms, however deep those lie. Each is within a sphere whose radius is about 0.4 of its atom's shortest bond, so a change in that bond at the face changes the value by that alone.", "The cut leaves half of one plane on each side, and a face that ends in a whole plane can have very different values.", "The cut breaks 18.8 Ba–O (2.74 to 3.36 Å) and 9.4 La–O (2.36 to 2.42 Å) bonds per nm², for the two new faces together.", "The slab is bare and stoichiometric. A learned potential (PET-OMat) chose its cut and starting positions, from which r²SCAN+U relaxed it, with its middle held. A reconstruction may have been missed.", "The remaining notes are on the crystal's structure and ground state.", "The gap in r²SCAN+U may be too narrow, but a U on Mo or W can also open a gap in a crystal that is really a metal.", "r²SCAN+U can choose the wrong magnetic order, or give one to a crystal that really has none.", "A U can give moments to a compound with one d electron that really has none, as it does the metal SrVO₃, and VO₂, whose ions really pair."], "caution": "Some of these results are doubtful; see the notes after them.", "structure": {"cell": {"a": 10.435, "b": 6.107, "c": 6.168, "beta": 125.54}, "sites": [["Ba", "4i", 0.2471, 0, 0.7376], ["La", "2a", 0, 0, 0], ["Mo", "2d", 0, 0.5, 0.5], ["O", "4i", 0.2807, 0, 0.2126], ["O", "8j", 0.0385, 0.2666, 0.3105]], "relaxed_in": "r²SCAN+U (U = 2.7 eV on Mo)", "starting_structure": "a calculated one, made by putting other elements into a structure from the Materials Project or the Crystallography Open Database and relaxing it with the learned potential PET-OMat", "slab": {"atoms": 80, "thickness_A": 20.1, "surface_cell": {"a": 6.05, "b": 10.54, "gamma": 89.3}}}, "values": {"surface_energy_J_per_m2": 1.06, "ionisation_energy_eV": 1.57, "electron_affinity_eV": 0.48, "gap_at_face_eV": 0.79, "empty_surface_states_below_conduction_bottom_eV": 0.3, "tensile_surface_stress_averaged_over_directions_N_per_m": 0.6, "outer_atoms_move_out_from_slab_middle_A": {"La": -0.14}, "moment_within_spheres_of_topmost_atoms_μB": {"Mo": 0.46}, "their_moment_within_spheres_in_the_crystal_μB": {"Mo": 0.52}}, "ground_state": {"method": "r²SCAN+U", "program": "dft", "energy_above_hull_meV_per_atom": 16, "magnetic_order": "antiferromagnetic"}, "notes_on_the_results": {"notes": ["The ionisation energy lies outside the usual range, so it may be wrong.", "The lowest of the face's empty states lies only 0.78 eV under the vacuum level, and so may reach well outside the face.", "A calculation of the band edges in HSE06 failed.", "In the slab's middle, the orbitals that have a U started from the crystal's own filling. Near its faces they went on from a thinner slab's, which had started from that too. The free atoms were slightly shaken. Some or all of the outer Mo ions ended in another filling than the crystal's. The outer ions' other fillings weren't searched, and one may lie lower.", "Another cut of this face, which the learned potential puts about as low or lower, wasn't calculated to the end or failed a check."]}, "run_times": {"this_property": ["The learned potential PET-OMat, first guess at the structure, which DFT may not use (20 atoms): 9 s on 4 vCPUs (Intel Xeon).", "The learned potential PET-OMat, screening and relaxations of candidate slabs, 3 runs (at most 96 atoms): from 1.9 min (1 face) to 10 min (12 faces) on 16 vCPUs (AMD EPYC), summing to 14 min.", "r²SCAN+U relaxation in a fixed cell, 10 runs (spin-polarised): from 36 s (20 atoms, 48 k-points, 6 steps) to 5.3 min (60 atoms, 9 k-points, cell with vacuum, 10 steps) on 16 vCPUs, summing to 20 min.", "r²SCAN+U single point, 17 runs (spin-polarised): from 6 s (20 atoms, 48 k-points) to 14 min (80 atoms, 8 k-points, cell with vacuum) on 16 vCPUs, summing to 33 min.", "r²SCAN+U single point (80 atoms, 54 k-points, spin-polarised, cell with vacuum): 37 min on 32 vCPUs (Intel Xeon).", "r²SCAN+U single point with band energies, 4 runs (spin-polarised): from 9 s (20 atoms, 24 k-points, bands at 1 k-point) to 11 min (60 atoms, 25 k-points, bands at 20 k-points, cell with vacuum) on 16 vCPUs, summing to 20 min.", "HSE06 single point with band energies, 2 runs (20 atoms, 24 k-points, bands at 4 k-points, spin-polarised): 29 s to 2.5 min each on 16 vCPUs.", "PBEsol+U single point, 2 runs (20 atoms, 8 k-points, spin-polarised): 12 s each on 4 vCPUs (AMD EPYC).", "PBEsol+U search for the lowest filling of the orbitals (20 atoms, 8 k-points, spin-polarised, light settings): 97 s on 4 vCPUs (AMD EPYC).", "HSE06 single point, 2 runs (40 atoms, spin-polarised, cell with vacuum): 22 min (4 k-points) and 30 min (9 k-points) on 16 vCPUs (AMD EPYC).", "r²SCAN+U single point, with its SCF unconverged (80 atoms, 8 k-points, spin-polarised, cell with vacuum): 27 min on 16 vCPUs (AMD EPYC).", "r²SCAN+U single point, unfinished (80 atoms, 8 k-points, spin-polarised, cell with vacuum): 5.0 h on 32 vCPUs (Intel Xeon).", "HSE06 single point, unfinished (60 atoms, 6 k-points, spin-polarised, cell with vacuum): 10 h on 16 vCPUs (AMD EPYC).", "HSE06 single point, with its SCF unconverged (40 atoms, 9 k-points, spin-polarised, cell with vacuum): 9.3 min on 16 vCPUs (Intel Xeon).", "Together these used 387 vCPU-hours.", "These runs were for 5 cuts of its faces together."]}}